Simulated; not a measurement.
{"formula": "CdIn4Sb4Se", "space_group": "R3m", "property": "surface energy and work function", "of": {"face": "(1 0 -1 1)", "terminations": ["half a plane of In, with Sb at 0.20 Å, In at 0.80 Å and Se at 0.99 Å beneath it as cut", "half a plane of In, with Sb at 0.58 Å, In at 0.78 Å, Sb at 1.38 Å and Cd at 1.58 Å beneath it as cut"]}, "method": {"name": "r²SCAN+rVV10 on a slab", "program": "dft", "known_error": "In our r²SCAN tests, work functions were 0.2 eV too low on average and up to 0.7 (37 faces of 16 crystals), and five elements' mean surface energies within 21% of measurement; compounds' are untested."}, "notes": ["The surface stress is rough: in our test on one face of a metal, it went from 0.8 to 1.9 N/m with the mesh and the thickness.", "The cut leaves half of one plane on each side, and a face that ends in a whole plane can have very different values.", "The cut breaks 7.1 In–Sb (2.80 to 2.83 Å) and 1.2 Cd–Se (2.77 Å) bonds per nm², for the two new faces together.", "The slab's two sides differ, so its energy and stress are their means, and any pair of numbers is in the order of the terminations.", "The slab is bare and stoichiometric. A learned potential (PET-OMat) chose its cut and starting positions, from which r²SCAN+rVV10 relaxed it, with its middle held. A reconstruction may have been missed, and no other thickness was tried.", "The values leave out spin–orbit coupling."], "caution": "Some of these results are doubtful; see the notes after them.", "structure": {"cell": {"a": 4.57, "c": 55.59}, "sites": [["Cd", "3a", 0, 0, 0], ["In", "3a", 0, 0, 0.1983], ["In", "3a", 0, 0, 0.3957], ["In", "3a", 0, 0, 0.5997], ["In", "3a", 0, 0, 0.7968], ["Sb", "3a", 0, 0, 0.1473], ["Sb", "3a", 0, 0, 0.5487], ["Sb", "3a", 0, 0, 0.7458], ["Sb", "3a", 0, 0, 0.9501], ["Se", "3a", 0, 0, 0.3484]], "relaxed_in": "r²SCAN+rVV10", "starting_structure": "a calculated one, made by putting other elements into a structure from the Materials Project or the Crystallography Open Database and relaxing it with the learned potential PET-OMat", "slab": {"atoms": 60, "thickness_A": 11.8, "surface_cell": {"a": 9.14, "b": 18.72, "gamma": 97.0}}}, "values": {"mean_surface_energy_J_per_m2": 0.66, "work_function_eV": null, "mean_tensile_surface_stress_averaged_over_directions_N_per_m": 0.6, "outer_atoms_move_out_from_slab_middle_A": [{"In": -0.82}, {"In": -1.12}]}, "ground_state": {"method": "r²SCAN+rVV10", "program": "dft", "energy_above_hull_meV_per_atom": 18, "magnetic_order": "none"}, "notes_on_the_results": {"notes": ["The crystal has next to no gap, but the slab has one of 0.45 eV, and its Fermi level is taken at the middle of that. So its levels are unreliable, and aren't given as values.", "Relaxing forms new In–In bonds of 2.80 Å.", "It moves In atoms by up to 1.3 Å, so the values are of a face that has rearranged, and may no longer end as it was cut.", "Another cut of this face gives 0.64 J/m², as the mean of its two sides.", "Another cut of this face gives 0.67 J/m², as the mean of its two sides.", "The remaining notes are on the crystal's structure and ground state.", "In r²SCAN+rVV10, a gap as narrow as this crystal's is often half the real one, or less."]}, "run_times": {"this_property": ["The learned potential PET-OMat, first guess at the structure, which DFT may not use (10 atoms): 11 s on 4 vCPUs (AMD EPYC).", "The learned potential PET-OMat, screening and relaxations of candidate slabs, 3 runs (at most 112 atoms): from 24 s (1 face) to 6.3 min (14 faces) on 16 vCPUs (Intel Xeon), summing to 8.8 min.", "r²SCAN+rVV10 relaxation in a fixed cell, 6 runs (cell with vacuum): from 19 s (10 atoms, 64 k-points, 5 steps) to 6.8 min (60 atoms, 8 k-points, 8 steps) on 16 vCPUs (AMD EPYC), summing to 20 min.", "r²SCAN+rVV10 single point (50 atoms, 21 k-points, cell with vacuum): 7 s on one H100 GPU.", "r²SCAN+rVV10 single point, 3 runs (10 atoms): from 27 s (144 k-points, cell with vacuum) to 3.2 min (609 k-points) on 4 vCPUs (AMD EPYC), summing to 4.4 min.", "r²SCAN+rVV10 single point, 5 runs: from 35 s (10 atoms, 576 k-points) to 3.7 min (60 atoms, 18 k-points, cell with vacuum) on 16 vCPUs (AMD EPYC), summing to 13 min.", "r²SCAN+rVV10 single point with band energies, 4 runs (cell with vacuum): from 4.9 min to 5.7 min (both of those: 60 atoms, 18 k-points, bands at 10 k-points) on 16 vCPUs, summing to 21 min.", "Together these used 17 vCPU-hours and 7 s of an H100.", "These runs were for 6 cuts of its faces together."]}}